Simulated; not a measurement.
{"formula": "Sr6RhRu2O12", "space_group": "C2/m", "property": "magnetic moments under pressure", "method": {"name": "r²SCAN, from cells of slightly less and more volume with the shape and atoms relaxed, at 0 K", "program": "dft", "known_error": "In our tests of r²SCAN on three strongly magnetic metals, the net moment's fall with pressure was within 12% of the measured one in two of them, but three times too small in YFe₂, and in 29 crystals whose d ln m/d ln V was 1 or more, another meta-GGA found no magnetic order in half, and typically differed by a factor of two in the rest."}, "notes": ["The remaining notes are on the crystal's structure and ground state.", "Without a U, r²SCAN can turn an insulating oxide or halide with moments into a metal.", "r²SCAN can give a metal moments that are too large, or that the real one lacks, and can choose the wrong order."], "caution": "The crystal's structure or ground state is in some doubt; see the notes after the results.", "values": {"log_moment_slope_with_log_volume": 0.62, "hydrostatic_bulk_modulus_GPa": 140}, "structure": {"cell": {"a": 16.519, "b": 5.503, "c": 6.906, "beta": 113.48}, "sites": [["Sr", "4i", 0.1151, 0, 0.7073], ["Sr", "4i", 0.2125, 0, 0.2932], ["Sr", "4i", 0.4518, 0, 0.7104], ["Rh", "2a", 0, 0, 0], ["Ru", "4i", 0.3326, 0, 1.0002], ["O", "4e", 0.25, 0.25, 0], ["O", "4i", 0.0541, 0, 0.3272], ["O", "4i", 0.2789, 0, 0.6783], ["O", "4i", 0.3869, 0, 0.3215], ["O", "8j", 0.0857, 0.2531, 0.0029]], "relaxed_in": "r²SCAN", "starting_structure": "a guess, made by putting other elements into another crystal's structure, and relaxing or resizing it with learned potentials"}, "ground_state": {"method": "r²SCAN", "program": "dft", "energy_above_hull_meV_per_atom": 0, "magnetic_order": "antiferromagnetic"}, "notes_on_the_results": {"notes": ["With 2% less and more volume (steps of 0.02 in ln V), and the shape and atoms relaxed, in the same magnetic order, the pressure changes by +2.93 and −2.65 GPa, which is a bulk modulus of 140 GPa. Each 1% of volume changes a by 0.32%, b by 0.32% and c by 0.36%, and the angles too.", "The integral of the spin density's size, which is 0.22 μB per atom, changes by −1.25% when squeezed and by +1.23% when stretched, so d ln m/d ln V is 0.62.", "The remaining notes are on the crystal's structure and ground state.", "In its magnetic order, a distortion strains the crystal by up to 0.8% and shifts atoms by up to 0.04 Å, which is averaged out in the structure that is given.", "The ground state leaves out spin–orbit coupling, which is strong on Ru, and can change or remove the moments, and with them the order and any gap."]}, "run_times": {"this_property": ["r²SCAN relaxation in a fixed cell, 9 runs (42 atoms, 180 k-points, spin-polarised): from 5.8 min (4 steps) to 13 min (8 steps) on 16 vCPUs (AMD EPYC), summing to 77 min."]}}